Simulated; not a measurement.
{"formula": "CuCdRhF6", "space_group": "P4_2nm", "property": "refractive index and optical absorption", "method": {"name": "r²SCAN by independent particles, moved to HSE06's gap, without excitons, local fields, phonons or spin–orbit coupling", "program": "dft"}, "notes": ["The onsets share the error of HSE06's gap. In our tests on 13 compounds of Ru, Rh or Os without moments, to which it gave under 2.3 eV, HSE06's gap was always wider than the measured one, by 0.35 eV on average.", "The remaining notes are on the crystal's structure and ground state.", "r²SCAN puts Cu's and Ag's filled d levels too high, so such a compound's gap is typically 1 to 2 eV too narrow, and can close."], "caution": "Some of these results are doubtful; see the notes after them.", "values": {"refractive_index_at_long_wavelengths": 2.37, "electronic_permittivity": 5.61, "refractive_index_at_589_nm": 2.06, "refractive_index_at_589_nm_by_polarisation": {"across c": 2.21, "along c": 1.75}, "birefringence_at_long_wavelengths": 0.084, "birefringence_at_589_nm": 0.459, "abbe_number": null, "onset_of_direct_absorption_at_1_per_μm_eV": 1.58, "onset_above_band_gap_eV": 0.05, "onset_of_direct_absorption_at_10_per_μm_eV": 1.62, "direct_absorption_at_589_nm_per_μm": 57, "efficiency_of_an_ideal_solar_cell_0.5_μm_thick_by_direct_absorption_percent": 29.5}, "structure": {"cell": {"a": 4.885, "c": 9.962}, "sites": [["Cu", "2a", 0, 0, 0], ["Cd", "2a", 0, 0, 0.3293], ["Rh", "2a", 0, 0, 0.6622], ["F", "4c", 0.1819, 0.1819, 0.8219], ["F", "4c", 0.1963, 0.1963, 0.5112], ["F", "4c", 0.2077, 0.2077, 0.1565]], "relaxed_in": "r²SCAN", "starting_structure": "a calculated one from the Alexandria database"}, "ground_state": {"method": "r²SCAN", "program": "dft", "energy_above_hull_meV_per_atom": 106, "magnetic_order": "none"}, "notes_on_the_results": {"notes": ["The shift to HSE06's gap, of 0.88 eV, is probably set by d or f levels. It would then be false for the other transitions, and this spectrum far from the real one.", "Every transition is moved up by 0.88 eV, which makes the least direct gap 1.58 eV, as in HSE06. The band gap in HSE06 is 1.53 eV, and without phonons nothing is absorbed between the two.", "The transition across r²SCAN's least direct gap, at A, is weak: its Kane energy 2|p|²/m is 0.25 eV, as a mean over polarisations (0.31 across c and 0.12 along c). That is summed over the 4 transitions within about 0.03 eV of the lowest. No transition at that point up to 3.0 eV higher has a mean Kane energy of 1 eV. But absorption is strong just above that gap, so the transition across the least direct gap doesn't describe the edge.", "The polarisations' onsets lie close together: their spread, from where one reaches 1 per μm to where all do, is 0.01 eV.", "Up to 9 eV, the mean ε₂, smoothed by 0.1 eV, has peaks of 17 at 1.9 eV, 0.85 at 3.6 eV, 1.3 at 6.4 eV and 4.6 at 8.1 eV.", "Light of 589 nm lies above the direct gap, so the index there is the real part of a complex one, which we haven't tested and which can change fast with the wavelength. The mean index doesn't rise from 656 nm to 486, where it is 5.06 and 0.87, so it has no Abbe number.", "Sunlight (AM1.5G) offers 28.1 mA/cm² above the band gap of 1.53 eV, of which a film 500 nm thick on a mirror, with no reflection at its front, absorbs 26.1 by direct transitions. With only the radiative loss of a perfect absorber with that gap, a film's efficiency would be 29.5%. That is as uncertain as the absorption near the edge.", "The shift exceeds the gap that it corrects, so the strength of the absorption near the edge is uncertain."], "on_the_method": {"known_error": "In our test on pyrite, in which so large a shift was set by d levels, this method put the edge of absorption over 1 eV too high."}}, "run_times": {"this_property": ["HSE06 single point with band energies (18 atoms, 64 k-points, bands at 2 k-points): 29 s on 16 vCPUs (AMD EPYC).", "r²SCAN single point with independent-particle optics (18 atoms, 128 k-points, 161 bands, k·p interpolation between the k-points): 38 s on 4 vCPUs (AMD EPYC).", "r²SCAN single point with independent-particle optics (18 atoms, 128 k-points, 1 k-point for the optics, 34 empty bands): 30 s on 4 vCPUs (AMD EPYC).", "Together these used 12 vCPU-minutes."]}}